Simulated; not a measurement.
{"material": "Pt(001) on Si₃N₄(0001) (β-silicon nitride structure)", "family": "metal films on covalent crystals", "design": {"metal": "Pt(001)", "substrate": "Si3N4(0001)"}, "interface": "Pt(001) on Si₃N₄(0001) (β-silicon nitride structure)", "metal_structure": "fcc", "model": "A clean film on a clean face, at 0 K. It is strained to a common cell with at least six of its atoms to a layer, and never to a smaller one or a multiple of that, even where the two lattices match, so it usually meets the face at many different sites. The work of adhesion is the work to part them, or twice the metal's surface energy if that is less. The contact angle follows from it by the Young–Dupré equation.", "method": "r²SCAN+rVV10 with PAW at 450 eV, in the DFT code. The learned potential PET-MAD searched for the face's reconstruction and the film's placing, and DFT relaxed the lowest that it found, with the ceramic's lower half held and the film's outer layers rigid. There is no dipole correction. Each material's crystal and surface energy, and an insulator's band edges, were calculated once beforehand, and aren't among this design's timed runs.", "check_against_measurements": {"summary": "This method failed its check. The work of adhesion was compared with published wetting, mostly read at second hand. Nearly all is of liquid drops, whose works were divided by 0.78, the median ratio of the liquids' measured tensions to the calculated surface energies. On 27 pairs, changes were 0.65 J/m² off, where 0.45 was allowed and predicting none gives 0.61, and the values were 0.7 J/m² too high on average, perhaps because the measured faces were oxidised. Changes of metal on one crystal were 0.44 off, against 0.70, and changes of crystal 0.92, against 0.36. The angle was not scored, and the height and the barrier are unchecked. Only six of the listed crystals were compared, and no film of Sb, Bi or a compound.", "properties": {}}, "work_of_adhesion_J_per_m2": 2.32, "work_to_part_J_per_m2": 2.32, "work_to_part_before_sides_relax_J_per_m2": 3.85, "work_to_part_by_PET_MAD_J_per_m2": 1.67, "contact_angle_degrees": 94, "metal_surface_energy_J_per_m2": 2.5, "ceramic_surface_energy_mean_of_both_faces_J_per_m2": 3.14, "first_layer_above_highest_ceramic_atom_angstrom": 1.35, "first_layer_to_nearest_ceramic_atom": {"Pt–Si": {"least_angstrom": 2.25, "mean_angstrom": 2.62}, "Pt–N": {"least_angstrom": 2.03, "mean_angstrom": 2.41}}, "in_the_top_angstrom_of_a_cell_of_the_bare_face": "4 N and 3 Si", "area_angstrom2": 149.9, "film_principal_strains": [0.0053, -0.0327], "angle_as_laid_between_film_shortest_in_plane_bond_and_face_shortest_repeat_degrees": 13.9, "k_mesh": [4, 2, 1], "electron_barrier_with_HSE06_edges_eV": 4.19, "ceramic_HSE06_gap_on_its_mesh_eV": 5.77, "barrier_range_over_the_middle_atoms_eV": 0.8, "barrier_definition": "The bulk's HSE06 conduction edge, lined up on the electrostatic potential at the slab's middle atoms, less the slab's r²SCAN+rVV10 Fermi level. The range is the span of those atoms' line-ups. That span is between single sites of a thin, relaxed slab, and isn't the mean's error. In 173 test designs the innermost atoms alone moved the mean by at most about 0.25 eV.", "bulk_HSE06_and_r2SCAN_edges_seconds_on_16_CPUs": 40, "structure_relaxed_by_PET_MAD": {"cell_angstrom": [[-3.798, 6.578, 0.0], [-18.988, -6.578, 0.0], [0.0, 0.0, 26.795]], "elements": ["Si", "Si", "Si", "Si", "Si", "Si", "Si", "Si", "Si", "N", "N", "N", "N", "N", "N", "N", "N", "N", "N", "N", "N", "Si", "Si", "Si", "Si", "Si", "Si", "Si", "Si", "Si", "N", "N", "N", "N", "N", "N", "N", "N", "N", "N", "N", "N", "Si", "Si", "Si", "Si", "Si", "Si", "Si", "Si", "Si", "N", "N", "N", "N", "N", "N", "N", "N", "N", "N", "N", "N", "Si", "Si", "Si", "Si", "Si", "Si", "Si", "Si", "Si", "N", "N", "N", "N", "N", "N", "N", "N", "N", "N", "N", "N", "Si", "Si", "Si", "Si", "Si", "Si", "Si", "Si", "Si", "N", "N", "N", "N", "N", "N", "N", "N", "N", "N", "N", "N", "Si", "Si", "Si", "Si", "Si", "Si", "Si", "Si", "Si", "N", "N", "N", "N", "N", "N", "N", "N", "N", "N", "N", "N", "Pt", "Pt", "Pt", "Pt", "Pt", "Pt", "Pt", "Pt", "Pt", "Pt", "Pt", "Pt", "Pt", "Pt", "Pt", "Pt", "Pt", "Pt", "Pt", "Pt", "Pt", "Pt", "Pt", "Pt", "Pt", "Pt", "Pt", "Pt", "Pt", "Pt", "Pt", "Pt", "Pt", "Pt", "Pt", "Pt", "Pt", "Pt", "Pt", "Pt", "Pt", "Pt", "Pt", "Pt", "Pt", "Pt", "Pt", "Pt", "Pt", "Pt", "Pt", "Pt", "Pt", "Pt", "Pt", "Pt", "Pt", "Pt", "Pt", "Pt", "Pt", "Pt", "Pt", "Pt", "Pt", "Pt", "Pt", "Pt", "Pt", "Pt", "Pt", "Pt", "Pt", "Pt", "Pt", "Pt", "Pt", "Pt", "Pt", "Pt"], "positions_angstrom": [[-13.613, -1.638, 6.086], [-6.018, -1.638, 6.086], [-21.208, -1.638, 6.086], [-11.611, -3.692, 6.134], [-7.814, 2.885, 6.134], [-19.206, -3.692, 6.134], [-8.175, -0.165, 6.392], [-0.58, -0.165, 6.392], [-15.77, -0.165, 6.392], [-13.891, 0.071, 6.286], [-6.296, 0.071, 6.286], [-21.486, 0.071, 6.286], [-8.74, 1.471, 6.015], [-1.145, 1.471, 6.015], [-16.336, 1.471, 6.015], [-7.892, -1.821, 5.941], [-4.094, 4.756, 5.941], [-15.487, -1.821, 5.941], [-12.184, -2.31, 5.5], [-8.386, 4.268, 5.5], [-19.779, -2.31, 5.5], [-9.859, 1.457, 7.413], [-2.264, 1.457, 7.413], [-17.454, 1.457, 7.413], [-11.636, 3.791, 7.425], [-4.041, 3.791, 7.425], [-15.433, -2.787, 7.425], [-13.018, 1.129, 7.339], [-5.423, 1.129, 7.339], [-16.815, -5.448, 7.339], [-9.661, -0.249, 7.454], [-2.066, -0.249, 7.454], [-17.256, -0.249, 7.454], [-13.782, -2.348, 7.655], [-9.985, 4.229, 7.655], [-21.377, -2.348, 7.655], [-14.169, 2.484, 7.339], [-6.574, 2.484, 7.339], [-17.966, -4.094, 7.339], [-11.51, 2.038, 7.194], [-3.914, 2.038, 7.194], [-15.307, -4.54, 7.194], [-12.983, -1.519, 8.875], [-5.388, -1.519, 8.875], [-20.578, -1.519, 8.875], [-14.978, 2.671, 8.875], [-7.383, 2.671, 8.875], [-18.776, -3.907, 8.875], [-10.014, -1.152, 8.875], [-6.216, 5.426, 8.875], [-17.609, -1.152, 8.875], [-12.799, 0.204, 8.875], [-5.204, 0.204, 8.875], [-20.394, 0.204, 8.875], [-8.967, 1.969, 8.875], [-1.372, 1.969, 8.875], [-16.562, 1.969, 8.875], [-8.614, -2.173, 8.875], [-4.816, 4.405, 8.875], [-16.209, -2.173, 8.875], [-11.392, -2.192, 8.875], [-7.595, 4.385, 8.875], [-18.988, -2.192, 8.875], [-9.829, 1.458, 10.292], [-2.203, 1.55, 10.33], [-17.374, 1.518, 10.314], [-7.786, -2.735, 10.315], [-3.971, 3.972, 10.354], [-15.335, -2.708, 10.279], [-12.862, 1.15, 10.383], [-5.15, 1.188, 10.342], [-16.527, -5.417, 10.314], [-9.944, -0.266, 10.375], [-2.437, -0.176, 10.325], [-17.471, -0.227, 10.364], [-13.78, -1.974, 10.348], [-6.211, -1.99, 10.344], [-21.333, -1.981, 10.364], [-14.2, 2.248, 10.34], [-6.532, 2.224, 10.296], [-17.984, -4.466, 10.319], [-11.421, 2.112, 10.306], [-3.791, 2.241, 10.334], [-15.153, -4.41, 10.208], [-13.021, -1.486, 11.825], [-5.346, -1.492, 11.734], [-20.339, -1.553, 11.691], [-11.213, -3.757, 11.794], [-7.429, 2.702, 11.69], [-18.732, -3.994, 11.845], [-9.868, -1.178, 11.875], [-6.206, 5.51, 11.829], [-17.367, -1.18, 11.816], [-13.191, 0.235, 11.81], [-5.277, 0.24, 11.762], [-20.104, 0.153, 11.665], [-9.0, 2.05, 11.621], [-1.429, 2.126, 11.77], [-12.845, -4.322, 11.689], [-8.61, -2.419, 11.806], [-4.73, 4.601, 11.808], [-16.203, -2.431, 11.728], [-11.382, -2.057, 11.979], [-7.561, 4.402, 11.865], [-18.786, -2.227, 11.956], [-9.061, 1.427, 13.251], [-2.307, 1.656, 13.211], [-17.119, 1.669, 13.257], [-11.51, 3.917, 13.327], [-3.819, 4.344, 13.278], [-15.575, -2.743, 13.319], [-14.522, 0.218, 13.037], [-6.091, 0.394, 13.301], [-20.839, 0.341, 13.224], [-9.471, -0.228, 13.226], [-2.519, -0.02, 13.151], [-16.568, -0.012, 12.989], [-14.2, -1.587, 13.159], [-6.37, -1.474, 13.163], [-21.216, -1.454, 13.202], [-14.552, 2.002, 13.293], [-7.165, 1.83, 13.208], [-18.061, -4.909, 13.105], [-10.308, 2.588, 13.844], [-3.719, 2.632, 13.355], [-14.94, -4.384, 13.605], [-27.254, 2.723, 15.3], [-24.605, 2.048, 15.415], [-22.058, 1.551, 15.171], [-30.808, 0.823, 15.571], [-28.051, 0.22, 15.391], [-25.537, -0.665, 15.082], [-26.741, 5.396, 15.333], [-23.828, 4.622, 15.157], [-36.779, -0.446, 15.204], [-34.304, -1.288, 15.4], [-31.703, -1.6, 14.955], [-28.544, -2.397, 15.079], [-29.809, 3.254, 14.977], [-40.018, -2.55, 15.035], [-37.398, -3.226, 15.506], [-34.89, -3.921, 14.963], [-35.988, 2.291, 14.914], [-33.575, 1.337, 15.378], [-38.436, -5.896, 15.034], [-39.542, -0.01, 15.169], [-28.306, 4.394, 17.268], [-25.593, 3.777, 17.345], [-22.901, 3.136, 17.273], [-31.821, 2.563, 17.285], [-29.019, 1.807, 17.365], [-26.319, 1.076, 17.357], [-23.654, 0.466, 17.366], [-21.028, -0.186, 17.196], [-37.729, 1.078, 17.22], [-35.142, 0.495, 17.325], [-32.487, -0.24, 17.355], [-29.761, -0.91, 17.359], [-27.078, -1.538, 17.23], [-41.197, -0.888, 17.221], [-38.537, -1.525, 17.32], [-35.866, -2.233, 17.365], [-33.263, -2.894, 17.286], [-30.71, -3.384, 17.048], [-39.267, -4.182, 17.321], [-36.557, -4.945, 17.32], [-27.316, 2.754, 19.332], [-24.658, 2.097, 19.332], [-21.999, 1.439, 19.332], [-30.734, 0.781, 19.332], [-28.075, 0.124, 19.332], [-25.417, -0.534, 19.332], [-26.556, 5.386, 19.332], [-23.898, 4.728, 19.332], [-36.81, -0.534, 19.332], [-34.151, -1.192, 19.332], [-31.493, -1.85, 19.332], [-28.835, -2.508, 19.332], [-29.974, 3.412, 19.332], [-40.227, -2.508, 19.332], [-37.569, -3.165, 19.332], [-34.911, -3.823, 19.332], [-36.05, 2.097, 19.332], [-33.392, 1.439, 19.332], [-38.329, -5.796, 19.332], [-39.468, 0.124, 19.332], [-28.265, 4.399, 21.295], [-25.607, 3.741, 21.295], [-22.949, 3.083, 21.295], [-31.683, 2.426, 21.295], [-29.025, 1.768, 21.295], [-26.366, 1.11, 21.295], [-23.708, 0.452, 21.295], [-21.05, -0.205, 21.295], [-37.759, 1.11, 21.295], [-35.101, 0.452, 21.295], [-32.443, -0.205, 21.295], [-29.784, -0.863, 21.295], [-27.126, -1.521, 21.295], [-41.177, -0.863, 21.295], [-38.518, -1.521, 21.295], [-35.86, -2.179, 21.295], [-33.202, -2.836, 21.295], [-30.544, -3.494, 21.295], [-39.278, -4.152, 21.295], [-36.62, -4.81, 21.295]]}, "structure_relaxed_by_DFT": {"cell_angstrom": [[-3.798, 6.578, 0.0], [-18.988, -6.578, 0.0], [0.0, 0.0, 26.795]], "elements": ["Si", "Si", "Si", "Si", "Si", "Si", "Si", "Si", "Si", "N", "N", "N", "N", "N", "N", "N", "N", "N", "N", "N", "N", "Si", "Si", "Si", "Si", "Si", "Si", "Si", "Si", "Si", "N", "N", "N", "N", "N", "N", "N", "N", "N", "N", "N", "N", "Si", "Si", "Si", "Si", "Si", "Si", "Si", "Si", "Si", "N", "N", "N", "N", "N", "N", "N", "N", "N", "N", "N", "N", "Si", "Si", "Si", "Si", "Si", "Si", "Si", "Si", "Si", "N", "N", "N", "N", "N", "N", "N", "N", "N", "N", "N", "N", "Si", "Si", "Si", "Si", "Si", "Si", "Si", "Si", "Si", "N", "N", "N", "N", "N", "N", "N", "N", "N", "N", "N", "N", "Si", "Si", "Si", "Si", "Si", "Si", "Si", "Si", "Si", "N", "N", "N", "N", "N", "N", "N", "N", "N", "N", "N", "N", "Pt", "Pt", "Pt", "Pt", "Pt", "Pt", "Pt", "Pt", "Pt", "Pt", "Pt", "Pt", "Pt", "Pt", "Pt", "Pt", "Pt", "Pt", "Pt", "Pt", "Pt", "Pt", "Pt", "Pt", "Pt", "Pt", "Pt", "Pt", "Pt", "Pt", "Pt", "Pt", "Pt", "Pt", "Pt", "Pt", "Pt", "Pt", "Pt", "Pt", "Pt", "Pt", "Pt", "Pt", "Pt", "Pt", "Pt", "Pt", "Pt", "Pt", "Pt", "Pt", "Pt", "Pt", "Pt", "Pt", "Pt", "Pt", "Pt", "Pt", "Pt", "Pt", "Pt", "Pt", "Pt", "Pt", "Pt", "Pt", "Pt", "Pt", "Pt", "Pt", "Pt", "Pt", "Pt", "Pt", "Pt", "Pt", "Pt", "Pt"], "positions_angstrom": [[-13.613, -1.638, 6.086], [-6.018, -1.638, 6.086], [-21.208, -1.638, 6.086], [-11.611, -3.692, 6.134], [-7.814, 2.885, 6.134], [-19.206, -3.692, 6.134], [-8.175, -0.165, 6.392], [-0.58, -0.165, 6.392], [-15.77, -0.165, 6.392], [-13.891, 0.071, 6.286], [-6.296, 0.071, 6.286], [-21.486, 0.071, 6.286], [-8.74, 1.471, 6.015], [-1.145, 1.471, 6.015], [-16.336, 1.471, 6.015], [-7.892, -1.821, 5.941], [-4.094, 4.756, 5.941], [-15.487, -1.821, 5.941], [-12.184, -2.31, 5.5], [-8.386, 4.268, 5.5], [-19.779, -2.31, 5.5], [-9.859, 1.457, 7.413], [-2.264, 1.457, 7.413], [-17.454, 1.457, 7.413], [-11.636, 3.791, 7.425], [-4.041, 3.791, 7.425], [-15.433, -2.787, 7.425], [-13.018, 1.129, 7.339], [-5.423, 1.129, 7.339], [-16.815, -5.448, 7.339], [-9.661, -0.249, 7.454], [-2.066, -0.249, 7.454], [-17.256, -0.249, 7.454], [-13.782, -2.348, 7.655], [-9.985, 4.229, 7.655], [-21.377, -2.348, 7.655], [-14.169, 2.484, 7.339], [-6.574, 2.484, 7.339], [-17.966, -4.094, 7.339], [-11.51, 2.038, 7.194], [-3.914, 2.038, 7.194], [-15.307, -4.54, 7.194], [-12.983, -1.519, 8.875], [-5.388, -1.519, 8.875], [-20.578, -1.519, 8.875], [-14.978, 2.671, 8.875], [-7.383, 2.671, 8.875], [-18.776, -3.907, 8.875], [-10.014, -1.152, 8.875], [-6.216, 5.426, 8.875], [-17.609, -1.152, 8.875], [-12.799, 0.204, 8.875], [-5.204, 0.204, 8.875], [-20.394, 0.204, 8.875], [-8.967, 1.969, 8.875], [-1.372, 1.969, 8.875], [-16.562, 1.969, 8.875], [-8.614, -2.173, 8.875], [-4.816, 4.405, 8.875], [-16.209, -2.173, 8.875], [-11.392, -2.192, 8.875], [-7.595, 4.385, 8.875], [-18.988, -2.192, 8.875], [-9.824, 1.461, 10.296], [-2.204, 1.552, 10.326], [-17.373, 1.521, 10.31], [-7.788, -2.736, 10.307], [-3.976, 3.973, 10.35], [-15.34, -2.707, 10.275], [-12.859, 1.151, 10.382], [-5.148, 1.189, 10.339], [-16.526, -5.418, 10.313], [-9.95, -0.264, 10.371], [-2.445, -0.174, 10.32], [-17.475, -0.222, 10.361], [-13.788, -1.973, 10.35], [-6.215, -1.994, 10.347], [-21.342, -1.982, 10.36], [-14.198, 2.246, 10.339], [-6.53, 2.225, 10.298], [-17.982, -4.468, 10.32], [-11.418, 2.11, 10.306], [-3.791, 2.241, 10.333], [-15.154, -4.409, 10.213], [-13.029, -1.491, 11.828], [-5.351, -1.496, 11.737], [-20.338, -1.567, 11.683], [-11.209, -3.749, 11.785], [-7.426, 2.705, 11.691], [-18.729, -3.994, 11.843], [-9.871, -1.182, 11.864], [-6.216, 5.511, 11.823], [-17.381, -1.174, 11.815], [-13.186, 0.23, 11.805], [-5.276, 0.236, 11.758], [-20.103, 0.139, 11.654], [-8.984, 2.026, 11.626], [-1.422, 2.134, 11.759], [-12.835, -4.318, 11.676], [-8.626, -2.426, 11.788], [-4.74, 4.607, 11.799], [-16.218, -2.426, 11.717], [-11.385, -2.05, 11.984], [-7.567, 4.403, 11.863], [-18.784, -2.233, 11.956], [-9.017, 1.421, 13.266], [-2.315, 1.663, 13.192], [-17.13, 1.681, 13.236], [-11.529, 3.895, 13.305], [-3.831, 4.338, 13.27], [-15.594, -2.774, 13.294], [-14.53, 0.224, 13.026], [-6.096, 0.396, 13.293], [-20.829, 0.335, 13.212], [-9.43, -0.242, 13.211], [-2.526, -0.012, 13.135], [-16.582, -0.001, 12.975], [-14.218, -1.595, 13.157], [-6.389, -1.468, 13.158], [-21.216, -1.459, 13.194], [-14.552, 2.014, 13.284], [-7.135, 1.85, 13.205], [-18.054, -4.918, 13.093], [-10.281, 2.622, 13.82], [-3.736, 2.626, 13.309], [-14.954, -4.405, 13.557], [-27.259, 2.723, 15.252], [-24.587, 2.083, 15.382], [-22.07, 1.518, 15.143], [-30.807, 0.832, 15.548], [-28.04, 0.208, 15.373], [-25.499, -0.606, 15.074], [-26.729, 5.397, 15.33], [-23.816, 4.622, 15.112], [-36.788, -0.453, 15.169], [-34.305, -1.267, 15.372], [-31.705, -1.567, 14.906], [-28.583, -2.398, 15.065], [-29.838, 3.303, 15.043], [-40.054, -2.553, 14.986], [-37.428, -3.179, 15.483], [-34.897, -3.889, 14.93], [-35.962, 2.291, 14.818], [-33.59, 1.305, 15.27], [-38.421, -5.875, 15.023], [-39.534, -0.013, 15.135], [-28.3, 4.405, 17.251], [-25.579, 3.779, 17.298], [-22.885, 3.147, 17.232], [-31.849, 2.556, 17.237], [-29.021, 1.821, 17.319], [-26.332, 1.094, 17.316], [-23.666, 0.475, 17.319], [-21.02, -0.182, 17.172], [-37.731, 1.105, 17.17], [-35.137, 0.522, 17.3], [-32.491, -0.239, 17.301], [-29.778, -0.922, 17.309], [-27.082, -1.54, 17.203], [-41.187, -0.868, 17.18], [-38.534, -1.492, 17.299], [-35.862, -2.203, 17.325], [-33.257, -2.89, 17.234], [-30.718, -3.376, 16.945], [-39.275, -4.168, 17.274], [-36.562, -4.915, 17.266], [-27.312, 2.766, 19.258], [-24.654, 2.108, 19.258], [-21.996, 1.451, 19.258], [-30.73, 0.793, 19.258], [-28.072, 0.135, 19.258], [-25.413, -0.522, 19.258], [-26.552, 5.397, 19.258], [-23.894, 4.74, 19.258], [-36.806, -0.522, 19.258], [-34.148, -1.18, 19.258], [-31.489, -1.838, 19.258], [-28.831, -2.496, 19.258], [-29.97, 3.424, 19.258], [-40.224, -2.496, 19.258], [-37.565, -3.154, 19.258], [-34.907, -3.811, 19.258], [-36.046, 2.108, 19.258], [-33.388, 1.451, 19.258], [-38.325, -5.785, 19.258], [-39.464, 0.135, 19.258], [-28.261, 4.411, 21.221], [-25.603, 3.753, 21.221], [-22.945, 3.095, 21.221], [-31.679, 2.437, 21.221], [-29.021, 1.78, 21.221], [-26.363, 1.122, 21.221], [-23.704, 0.464, 21.221], [-21.046, -0.194, 21.221], [-37.755, 1.122, 21.221], [-35.097, 0.464, 21.221], [-32.439, -0.194, 21.221], [-29.78, -0.851, 21.221], [-27.122, -1.509, 21.221], [-41.173, -0.851, 21.221], [-38.515, -1.509, 21.221], [-35.856, -2.167, 21.221], [-33.198, -2.825, 21.221], [-30.54, -3.482, 21.221], [-39.274, -4.14, 21.221], [-36.616, -4.798, 21.221]]}, "notes_on_the_results": {"warnings": ["Relaxed from where they part, the two sides would give 2.42 J/m². The work to part is less, since a side lies lower when it's relaxed as it was first made."]}, "run_times": ["search of a film's placings with PET-MAD (206 atoms): 387 s on 16 vCPUs (AMD EPYC).", "r²SCAN+rVV10 relaxation of a slab, 5 runs (80 to 206 atoms): 119 to 1,535 s each on 16 vCPUs (AMD EPYC).", "r²SCAN+rVV10 levels of a slab (206 atoms): 244 s on 16 vCPUs (AMD EPYC)."]}